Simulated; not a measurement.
{"material": "amorphous Zn₆₆Al₃₄ oxide", "family": "amorphous oxide semiconductors", "design": {"base": "Zn", "second": "Al", "second_percent": 34, "third": null, "third_percent": 0, "fourth": null, "fourth_percent": 0}, "nominal_atomic_percent": {"Al": 15.67, "O": 53.92, "Zn": 30.41}, "method": "The learned potential PET-MAD-S 1.6 cooled 6 melts of about 102 atoms (starting temperature 3100 to 3600 K) at 68 to 78 K/ps, with its pressure corrected to DFT's, to 45% of their starting temperature, and then to 300 K in a few ps. r²SCAN+rVV10 then relaxed each glass's atoms and volume at 0 K. Springs kept the hot anions from pairing. So fast a quench leaves more disorder than a real glass has, and the composition may really crystallise or unmix. VASP then calculated the cells in r²SCAN+rVV10 at one k-point, without spin. A learned potential proposes how the ions follow a strain or a field, and directions in which it slides are pinned. That can leave one cell's modulus a fifth too high. The moduli are Voigt's averages, an upper bound. Neighbours are counted within 1.32 times the cation's usual distance to its three nearest anions, and their means are over the cations. The mean bond length averages each kind of bond's median. The formation energy is from the elements' crystals and molecules, with no correction. The electrons' responses are plain r²SCAN's. The spectrum is of independent electrons on a finer mesh, with the empty bands raised by HSE06's shift. Tauc's line is fitted where α is 30,000 to 200,000 per cm, and no gap is given where it ends well below the cells' lowest transitions. The index is at 633 nm, from ε∞ in a finite field, with that spectrum's dispersion.", "check_against_measurements": {"summary": "Against measurements on dense films and bulk glasses of oxides and oxynitrides, this method's mean error, and its root-mean-square error in a change, were: density 1% low and 5% (45 cases); Young's modulus 18% low and 21% (29 cases); index 1% high and 3% (34 cases); dielectric constant κ 3% low and 37% (76 cases); Tauc gap 13% low and 23% (31 cases, and 1 with no value). Over amorphous materials of all sorts, they were 1% high and 2% for 50 bond lengths, and 1% high and 13% for 53 coordination numbers. No formation energy or thermal conductivity was compared.", "properties": {"density": {"bar": "met", "least_change_taken_as_resolved": "12%"}, "Young's modulus": {"bar": "missed, with an error in a change of 21% (23% among films), against a bar of 11% and 64% for predicting no change", "least_change_taken_as_resolved": "26%"}, "refractive index": {"bar": "missed, with an error in a change of 4.1% among films, against a bar of 3.5% and 19% for predicting no change", "least_change_taken_as_resolved": "7%"}, "dielectric constant κ": {"bar": "missed, with an error in a change of 37% (45% among films), against a bar of 15% and 90% for predicting no change", "least_change_taken_as_resolved": "57%"}, "mean bond length": {"bar": "missed, with an error in a change of 2.7% among films, against a bar of 2% and 22% for predicting no change", "least_change_taken_as_resolved": "4%"}, "mean coordination number": {"bar": "missed, with an error in a change of 13% (15% among films), against a bar of 10% and 69% for predicting no change", "least_change_taken_as_resolved": "17%"}}}, "density_g_per_cm3": {"mean": 4.528, "standard_error": 0.059, "cells": 6}, "youngs_modulus_gpa": {"mean": 101.415, "standard_error": 5.622, "cells": 6}, "refractive_index": {"mean": 1.85, "standard_error": 0.009, "cells": 4}, "static_dielectric_constant": {"mean": 10.855, "standard_error": 0.421, "cells": 4}, "mean_coordination": {"mean": 4.135, "standard_error": 0.053, "cells": 6}, "mean_bond_length_angstrom": {"mean": 1.907, "standard_error": 0.005, "cells": 6}, "formation_energy_ev_per_atom": {"mean": -2.191, "standard_error": 0.008, "cells": 6}, "neighbours": {"Al": {"O": {"number": 4.198, "median_distance_angstrom": 1.771}}, "O": {"Al": {"number": 1.221, "median_distance_angstrom": 1.771}, "Zn": {"number": 2.312, "median_distance_angstrom": 1.979}}, "Zn": {"O": {"number": 4.102, "median_distance_angstrom": 1.979}}}, "notes_on_the_results": {"remarks": ["HSE06's highest filled and lowest empty levels at Γ, which may be a defect's, lie 3.10, 3.31, 3.23, 3.08 eV apart in the cells. It puts the six levels on each side of the gap 1.30 eV further apart, on average, than r²SCAN does.", "No Tauc gap is given, since the fitted line ends below the cells' lowest transitions.", "The cells' own indices are 1.849, 1.826, 1.869, 1.855, and those cells' mean density is 4.541 g/cm³."]}, "run_times": ["melt and quench on the learned potential PET-MAD-S 1.6 (with VASP's single points, to correct its pressure), 6 runs (102 atoms): 3,200 to 4,021 s each on 16 vCPUs (AMD EPYC).", "r²SCAN+rVV10 relaxation in VASP, 6 runs (102 atoms): 488 to 2,297 s each on 16 vCPUs (AMD EPYC, Intel Xeon).", "r²SCAN response to a field in VASP, 4 runs (102 atoms): 940 to 2,223 s each on 16 vCPUs (AMD EPYC, Intel Xeon).", "r²SCAN+rVV10 force constants in VASP, 4 runs (102 atoms): 1,220 to 1,595 s each on 16 vCPUs (AMD EPYC, Intel Xeon).", "r²SCAN+rVV10 elastic constants in VASP, 6 runs (102 atoms): 1,533 to 2,705 s each on 16 vCPUs (AMD EPYC).", "HSE06 levels in VASP, 4 runs (102 atoms): 172 to 358 s each on 16 vCPUs (AMD EPYC, Intel Xeon).", "r²SCAN optical spectrum in VASP, 4 runs (102 atoms): 875 to 1,266 s each on 16 vCPUs (AMD EPYC, Intel Xeon)."]}